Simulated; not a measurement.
{"formula": "Mg3Al2Si3O12", "space_group": "Ia-3d", "property": "the gap and the moments in a hybrid functional", "method": {"name": "a hybrid functional, starting from the crystal as relaxed in r²SCAN", "program": "dft", "settings": {"hybrid": "r2SCAN0"}, "run_in": "r²SCAN0", "as_run": ["The DFT code calculated the crystal as relaxed in r²SCAN, with no atom moved, in r²SCAN0, which has 25% exact exchange at every range, with the rest of exchange and correlation from r²SCAN."], "in_general": "Bands and any moments are made self-consistent in the hybrid from the ground state's magnetic order, with atoms held and without spin–orbit coupling. The less a crystal screens, the more exact exchange it needs. In our tests against 125 nonmagnetic solids' measured gaps, HSE06 was mostly nearer where PBE0 gave under 5 eV, which averaged 0.5 too wide. PBE0 was nearer above. Beyond 6.5 eV both fell short. The DFT code gives the levels and the moments, and our own scripts find the band edges among them."}, "notes": ["The DFT code calculated the crystal as relaxed in r²SCAN, with no atom moved, in r²SCAN0, which has 25% exact exchange at every range, with the rest of exchange and correlation from r²SCAN."], "structure": {"cell": {"a": 11.449}, "sites": [["Mg", "24c", 0.125, 0, 0.25], ["Al", "16a", 0, 0, 0], ["Si", "24d", 0.375, 0, 0.25], ["O", "96h", 0.033, 0.5506, 0.3467]], "relaxed_in": "r²SCAN", "starting_structure": "a measured one from the Crystallography Open Database"}, "values": {"band_gap_by_r²SCAN0_in_eV": 8.33}, "notes_on_the_results": {"notes": ["Band gap (r²SCAN0): 8.33 eV, indirect, from H to Γ. The least direct gap is 8.39 eV, at Γ. r²SCAN's own gap is 6.04 eV, and its least direct gap is 6.09 eV."]}, "run_times": {"this_calculation": ["r²SCAN0 single point with band energies (80 atoms, 2×2×2 k-mesh, bands at 1 k-point): 38 s on 32 vCPUs (Intel Xeon)."]}}